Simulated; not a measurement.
{"material": "amorphous Ge₅Te₆₆Se₂₉", "nominal_atomic_percent": {"Ge": 5.0, "Se": 29.0, "Te": 66.0}, "how_its_cells_were_made": "A learned potential (a NEP) cooled 6 melts of about 100 atoms (starting temperature 1200 K) at 0.7 K/ps, under 0.3 GPa, and another, PET-MAD, annealed them. VASP, in r²SCAN+rVV10 without spin, then relaxed each glass's atoms and volume at 0 K. The melts were cooled under a load, which was chosen to bring six trial glasses near their measured densities. So fast a quench leaves more disorder than a real glass has, and the composition may really crystallise or unmix.", "cell": "Number 6 of 6. One cell's values scatter about the glass's.", "atoms_in_the_cell": {"Ge": 5, "Se": 29, "Te": 66}, "structure": {"method": "A learned potential's quench, last relaxed in r²SCAN+rVV10 by our DFT code.", "cubic_cell_side_angstrom": 15.139, "positions_angstrom": {"Ge": [[14.52, 5.04, 11.32], [6.2, 5.87, 8.66], [14.7, 11.47, 10.15], [8.82, 8.02, 9.78], [8.91, 1.79, 12.09]], "Se": [[4.38, 12.55, 1.64], [0.97, 0.38, 12.51], [11.01, 0.69, 12.37], [9.42, 4.13, 12.04], [13.08, 3.36, 10.51], [14.4, 11.84, 12.52], [7.31, 5.07, 12.52], [5.97, 0.17, 10.14], [1.3, 9.86, 9.85], [9.81, 7.58, 11.94], [13.21, 5.9, 13.08], [0.23, 13.58, 9.33], [8.73, 10.52, 12.92], [7.37, 7.94, 0.53], [11.35, 4.82, 5.85], [8.58, 5.94, 8.63], [9.97, 10.24, 1.03], [0.04, 6.65, 9.68], [14.53, 14.12, 15.02], [7.62, 1.63, 4.49], [9.66, 9.6, 8.2], [5.79, 11.82, 7.41], [2.29, 7.03, 12.59], [2.57, 13.48, 0.46], [7.43, 1.03, 13.73], [1.03, 13.61, 6.13], [12.68, 10.8, 9.11], [12.21, 8.01, 3.16], [1.81, 5.22, 4.2]], "Te": [[4.87, 1.26, 12.23], [4.79, 3.47, 0.19], [6.57, 4.44, 2.9], [4.2, 6.82, 14.22], [6.55, 9.12, 10.52], [10.56, 8.25, 6.18], [2.0, 4.46, 11.67], [5.62, 0.67, 5.67], [3.69, 1.28, 3.67], [14.06, 14.85, 11.11], [3.79, 12.88, 8.63], [5.2, 0.95, 1.31], [11.59, 13.39, 8.74], [12.31, 8.24, 12.26], [7.76, 10.78, 4.2], [10.34, 11.21, 5.05], [2.88, 4.18, 7.78], [10.88, 0.27, 14.96], [13.41, 0.98, 7.26], [0.55, 13.19, 2.07], [7.88, 14.71, 2.7], [11.62, 2.58, 4.31], [11.92, 3.93, 1.87], [8.26, 4.79, 5.15], [4.91, 10.01, 13.78], [10.76, 1.27, 8.15], [14.59, 2.36, 4.92], [2.78, 12.94, 4.36], [0.33, 6.6, 0.57], [5.17, 8.22, 8.32], [9.79, 2.7, 0.65], [3.28, 11.25, 10.77], [13.05, 7.22, 8.41], [8.03, 13.0, 13.54], [7.93, 1.76, 9.65], [13.81, 5.38, 6.38], [9.16, 12.88, 9.85], [9.89, 14.08, 4.59], [5.95, 7.11, 2.62], [12.01, 14.93, 2.95], [3.98, 10.05, 1.35], [0.98, 2.24, 2.05], [7.9, 11.84, 1.53], [14.01, 12.53, 5.22], [1.99, 1.85, 6.49], [8.22, 7.66, 4.73], [5.28, 12.69, 13.15], [9.2, 6.23, 0.43], [2.39, 1.51, 10.68], [5.61, 4.4, 6.6], [11.76, 11.76, 0.13], [3.31, 10.32, 5.18], [2.82, 6.61, 1.78], [0.97, 8.95, 4.44], [14.25, 6.33, 3.56], [0.28, 9.43, 13.0], [11.63, 7.66, 0.67], [14.56, 9.23, 0.55], [2.08, 3.3, 14.76], [13.78, 1.37, 0.68], [14.91, 2.74, 8.8], [14.27, 10.05, 6.39], [7.6, 13.6, 7.62], [11.13, 11.29, 12.47], [5.52, 4.49, 10.79], [1.96, 6.67, 6.27]]}}, "density": {"method": "The volume that VASP's r²SCAN+rVV10 gave after the learned potential's quench.", "known_error": "It was about 4% under the measured density in 32 chalcogenide glasses and films.", "g_per_cm3": 5.3}, "thermal_conductivity": {"method": "Calculated by the harmonic theory of Allen and Feldman, in r²SCAN+rVV10 without spin, by our plane-wave PAW DFT code. That relaxed the cell's atoms again at its volume, to 0.003 eV/Å, and found its force constants by perturbation theory, at 300 eV and Γ. They were interpolated to 4×4×4 wavevectors, with the long-ranged forces of the Born charges. A mode's diffusivity sums its couplings to the others by the heat flux, and we gave that sum's delta function a Gaussian's standard deviation of 0.28 meV, which is four spacings of the lower half of the modes. The modes have Bose–Einstein statistics, and the structure is frozen at every temperature. Anharmonicity, the long free paths of sound waves, any electrons' heat and a film's interfaces are left out.", "known_error": "It usually reads low, and it failed its check on changes. For about 35 chalcogenide glasses and films at room temperature, it gave a median of about 0.75 of the measured value, and 0.6 to 1.15 for eight in ten. Most bulk selenides read about 0.7, as did Ge₂Sb₂Te₅, the best-measured film, while one laboratory's films and two Te-rich glasses mostly read high. It followed the changes among bulk Ge–Ga–Se glasses, but among like tellurides it did worse than assuming none. Other temperatures are unchecked, and many such glasses soften or crystallise below 600 K.", "cautions": ["Some of these results are doubtful; see the notes after them."], "at_300_k_w_per_m_k": 0.14, "along_x_y_and_z_at_300_k_w_per_m_k": [0.146, 0.144, 0.131], "by_temperature_w_per_m_k": {"100 K": 0.133, "150 K": 0.137, "200 K": 0.139, "250 K": 0.14, "300 K": 0.14, "400 K": 0.141, "500 K": 0.141, "600 K": 0.141}, "notes_on_the_results": {"cautions": ["In this cell, some interpolated modes away from Γ are imaginary, and are left out."]}}, "dielectric_response": {"method": "Perturbation theory in r²SCAN+rVV10 by our DFT code, on one shifted k-point, with the ions' part from the harmonic modes at Γ. One soft mode can dominate that part in a cell.", "known_error": "These weren't checked against measurements, and defect levels in a quenched cell's gap can inflate them. In 99 chalcogenide cells the electronic constant was a median 6% above that of a method in VASP, and the static one 9%. In this cell, the program warned that the k-points may be too few for this response.", "electronic_dielectric_constant": 17.9, "static_dielectric_constant": 44.1, "mean_born_charges_e": {"Ge": 2.51, "Se": -1.27, "Te": 0.37}}, "run_times": ["r²SCAN+rVV10 relaxation, perturbation theory with a field and Allen–Feldman sums in our DFT code (100 atoms): 3,192 s on 16 vCPUs (AMD EPYC)."]}